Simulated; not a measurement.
{"formula": "La3SbO3", "space_group": "C2/m", "property": "point defect", "of": {"defect": "F on O's site", "site": ["O", "4i", 0.3104, 0, 0.589]}, "method": {"name": "r²SCAN supercell at one k-point, searched from several starting structures in PBEsol, relaxed in VASP, given its energies by single points in our DFT code, corrected for its size, and set against HSE06's band edges", "program": "VASP 6.6.1 for the supercells' structures, with our DFT code for their energies, our DFT code for the band edges and the permittivity, and pydefect 0.10.1 for the correction", "known_error": "Twenty donors' levels were 0.15 eV from measured ones on average, but the seven deeper than 0.1 eV were 0.4 off and the worst 1.4; formation energies were 0.5 eV off for Schottky and Frenkel pairs, nearly all in halides, and a like calculation of neutral oxygen vacancies was 0.8 eV off. All those tests but the oxygen vacancies' had VASP's energies for the supercells, and not our DFT code's. The cells weren't relaxed again in our DFT code, which would usually change the energies only slightly."}, "notes": ["F₂ and O₂ are taken as no richer than at 1000 K and 1 bar, and all else is at 0 K."], "caution": "Some of these results are doubtful; see the notes after them.", "values": {"host_band_gap_eV": 1.3, "stable_charges": [1, 0, -1], "transition_levels": [{"charges": "+1/0", "above_valence_band_eV": 0.6, "below_conduction_band_eV": 0.7}, {"charges": "0/-1", "above_valence_band_eV": 0.86, "below_conduction_band_eV": 0.44}], "formation_energy_with_fermi_level_at_valence_band_top_eV": {"+1": 0.07, "0": 0.67, "-1": 1.52}, "formation_energy_with_fermi_level_in_mid_gap_eV": 0.67, "growth_for_these_energies": {"favours_the_defect": "most", "chemical_potentials_from_elements_at_0_K_eV": {"F": -6.13, "O": -5.74}, "in_equilibrium_with": ["solid La₂O₃ from the Materials Project", "solid La₇Sb₄O₄ (structure by analogy)", "solid LaOF from the Materials Project"]}, "unpaired_electrons": {"+1": 0, "0": 1, "-1": 0}}, "structure": {"cell": {"a": 13.893, "b": 4.123, "c": 12.379, "beta": 118.66}, "sites": [["La", "4i", 0.1192, 0, 0.4442], ["La", "4i", 0.1279, 0, 0.8989], ["La", "4i", 0.3462, 0, 0.7933], ["Sb", "4i", 0.377, 0, 0.317], ["O", "4i", 0.064, 0, 0.2024], ["O", "4i", 0.3104, 0, 0.589], ["O", "4i", 0.3392, 0, 0.9883]], "relaxed_in": "r²SCAN", "starting_structure": "a measured one from the Crystallography Open Database"}, "ground_state": {"method": "r²SCAN", "program": "our DFT code", "energy_above_hull_meV_per_atom": 0, "magnetic_order": "none"}, "notes_on_the_results": {"notes": ["Charges from +1 to −1 were calculated, in a supercell of 70 atoms whose images lie 12.4 Å apart. There, at one mean-value k-point, away from Γ, VASP relaxed 13 defect structures with PBEsol, and then, with r²SCAN, the best at each charge that the defect held. A relaxation stops, often at its first step in the second functional, once it is predicted to gain under 4 meV more in the first or 8 meV in the second, and that gain is counted. One that runs out of steps may have up to 50 meV left. The size correction (after Kumagai and Oba) uses a static permittivity of 23 to 31 by axis. Of three sites it is on the one that is lowest at a charge of +1, by 0.10 and 0.11 eV in PBEsol. Its other charges were started only there, and on another site its levels may differ.", "Aligned by the mean electrostatic potential, HSE06's valence-band top lies 0.09 eV below r²SCAN's, and its conduction-band bottom 0.21 eV above r²SCAN's, whose gap is 0.99 eV with the supercell's settings. These values leave out spin–orbit coupling, which narrows the ground state's gap by 0.03 eV. Unless it is said below, a deep level stays put while those edges move, so its depth changes by that edge's shift.", "The formation energies and levels are from single points in our DFT code with r²SCAN, at the same k-point, on the structures that VASP relaxed: the perfect cell's and the defect's at charges of +1, 0 and −1. The elements' energies are our DFT code's too, as the chemical potentials are. The structures, the spins, the orbitals that decide which states count and the relaxation that follows a capture are VASP's. So are r²SCAN's own gap and band edges above, and the energy by which the perfect crystal traps a carrier, which therefore compares only roughly with the energies here.", "At a charge of +1, it has 4 La at 2.46 to 2.53 Å and 2 O at 2.84 Å, where O had 4 La at 2.33 to 2.40 Å and 2 O at 2.89 Å. At a charge of 0, with one unpaired electron and 55% of the atoms' spin on four La, it has 4 La at 2.48 to 2.54 Å and 3 O at 2.83 to 2.90 Å, where O had 4 La at 2.33 to 2.40 Å and 2 O at 2.89 Å. At a charge of −1, it has 4 La at 2.49 to 2.55 Å and 3 O at 2.83 to 2.86 Å, where O had 4 La at 2.33 to 2.40 Å and 2 O at 2.89 Å.", "At a charge of +1 the defect can capture an electron from the conduction-band bottom, which frees 0.70 eV. Its luminescence isn't settled, since with the atoms held the charge of 0 didn't stay on the defect, so these numbers are only for information. The atoms then move, by 2.9 amu^½ Å in mass-weighted distance, and give 0.62 eV to phonons, so the emission peaks at 0.08 eV. Of that relaxation, 0.11 eV is the correction for the cell's size, mostly for the ions' polarisation beyond it. The motion and its forces are only those within the cell. By the forces that set off that motion, the phonons' mean energy is 10 meV, and so the Huang–Rhys factor is 63. That makes the band 0.18 eV wide at half its height in the cold, and 0.42 eV at 300 K. The two states' parabolas cross 0.00 eV up, which is the classical barrier to capture without light. Any error in HSE06's gap passes into these energies.", "Much of the conduction-band bottom lies on La, whose 4f levels r²SCAN misplaces, so the defect's levels are less sure than usual. Not every starting structure settled in the search for a distortion that traps an electron at a charge of +1, so a lower state at a charge of 0 may have been missed.", "These further numbers aren't settled. At a charge of 0 the search for a trapped electron found one that is bound by 0.53 eV, but its level reached the gap's other edge, where this method can't follow it. The distortion that traps the electron costs 0.71 eV, so that its light would peak at 0.06 eV.", "By this method, the last electron at a charge of −1 is bound hardly more deeply, if at all, than one that traps itself in the perfect crystal, which gains perhaps 0.42 eV with its self-interaction avoided. So it may belong or pass to the host, and that charge may not be stable. Only the nearest neighbours are listed, so longer bonds may be left out.", "The remaining notes are on the crystal's structure and ground state.", "At its size, the gap in r²SCAN is typically 20 to 40% too narrow, by our tests, and can be under half the real one."]}, "run_times": {"this_property": ["Our DFT code, HSE06 single point with band energies (14 atoms, 54 k-points, bands at 4 k-points): 6.5 min on 16 vCPUs (AMD EPYC).", "Our DFT code, r²SCAN single point with band energies (14 atoms, 100 k-points, bands at 4 k-points): 23 s on 4 vCPUs (AMD EPYC).", "Our DFT code, r²SCAN DFPT Γ-point phonons, permittivity and Born charges with their ground state (14 atoms, 80 k-points, 405-point k-mesh for the density and further k-points of its own for the field's response): 3.0 min on 16 vCPUs (AMD EPYC).", "pydefect, finite-size charge corrections, 18 runs: 2 to 3 s each on 4 vCPUs, summing to 41 s.", "Our DFT code, r²SCAN single point, 4 runs (70 atoms, 1 k-point): from 83 s (charged cell) to 3.3 min (spin-polarised) on 4 vCPUs (Intel Xeon), summing to 7.9 min.", "Its runs, timed or not, include those on the perfect crystal, and any on an element, but not those behind its hull of competing phases."]}}